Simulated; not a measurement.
{"series": "on GaN(0001), with OH on three in four of the top Ga atoms and H₂O on the rest: M(NMe₂)₄ binds at O–H and loses NMe₂ as HNMe₂", "what_changes": "the central atom M", "about": "These values are gathered from the members' own records, and the series may have further members that aren't given here. A pair of members is compared in the methods that have both. The methods disagree on it if two put it in opposite orders, each by more than any stated margin, and it's otherwise too close to tell if one is within that margin. Signs are counted likewise. A percentage is null where the mean size is within the margin. Agreement between methods doesn't show that they're right.", "quantities": [{"quantity": "the adsorption energy, in eV", "methods_and_checks": ["Plane-wave PAW DFT on slabs in the DFT code, with no zero-point terms. A learned potential proposed the structures, r²SCAN+rVV10 converged them, and any other method is a single point on those. This sort of step missed our check against measurements. Against 4 measured apparent activation energies, of silanes with silica's OH and of water with Al–CH₃, with zero-point terms added, r²SCAN+rVV10 was off by 0.27 eV on average (31% of their mean size), and too low in 2. On the same structures the error was 0.26 eV (30%) in HSE06-D3(BJ), 0.28 eV (33%) in rev-vdW-DF2, 0.48 eV (56%) in RPBE. Of 5 differences over 0.3 eV between those cases, r²SCAN+rVV10 had the right sign in 3, and was off by 0.45 eV (55%) on average. One reference was measured in supercritical CO₂, and one is our slope through two measured rates. No barrier of a metal precursor, or on a nitride, was checked. As a rough test of energies, one molecule's ligand exchanges in r²SCAN+rVV10 released this share of a whole cycle's measured heat, which includes the film's condensation: 72% for Al₂O₃. RPBE has no dispersion term, so can put a state that dispersion binds, as it does a large adsorbed molecule, far too high. The methods' agreement is therefore also counted without it."], "members": [{"member": "Hf", "note": "Its own record lists a doubt.", "r²SCAN+rVV10": -1.17, "HSE06-D3(BJ)": -1.09, "rev-vdW-DF2": -0.86, "RPBE": 1.39}, {"member": "Ti", "note": "Its own record lists a doubt. Its path starts with one bond already parted, for which no saddle was located. Its barrier is out of a deeper well, in which a bond has already changed.", "r²SCAN+rVV10": -0.8, "HSE06-D3(BJ)": -0.79, "rev-vdW-DF2": -0.64, "RPBE": 0.69, "ωB97M-V": -0.82}], "agreement": {"margin": 0.03, "all methods but RPBE": {"on_each_member's_sign": {"agree": 2, "disagree": 0}, "on_each_pair's_order": {"agree": 1, "disagree": 0}}, "all methods": {"on_each_member's_sign": {"agree": 0, "disagree": 2}, "on_each_pair's_order": {"agree": 0, "disagree": 1}}, "HSE06-D3(BJ) against r²SCAN+rVV10": {"on_each_member's_sign": {"agree": 2, "disagree": 0}, "on_each_pair's_order": {"agree": 1, "disagree": 0}, "mean_difference": 0.045, "mean_absolute_difference_as_percent_of_the_mean_size": 4.6, "mean_absolute_difference_in_changes_between_members_as_percent_of_their_mean_size": 18.9}, "rev-vdW-DF2 against r²SCAN+rVV10": {"on_each_member's_sign": {"agree": 2, "disagree": 0}, "on_each_pair's_order": {"agree": 1, "disagree": 0}, "mean_difference": 0.235, "mean_absolute_difference_as_percent_of_the_mean_size": 23.9, "mean_absolute_difference_in_changes_between_members_as_percent_of_their_mean_size": 40.5}, "RPBE against r²SCAN+rVV10": {"on_each_member's_sign": {"agree": 0, "disagree": 2}, "on_each_pair's_order": {"agree": 0, "disagree": 1}, "mean_difference": 2.02, "mean_absolute_difference_as_percent_of_the_mean_size": 205.6, "mean_absolute_difference_in_changes_between_members_as_percent_of_their_mean_size": 289.2}}}]}